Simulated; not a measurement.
{"material": "amorphous SiO₂/largely crystalline HfO₂ with an oxide layer of 75% W and 25% Y", "family": "dipole layers between amorphous silica and largely crystalline hafnia", "design": {"dopant": "Y", "codopant": "W", "share": 75}, "added_cations_1e14_per_cm2": {"W": 5.44, "Y": 1.81}, "method": "Learned potentials made this structure. NEP89 quenched the two films, and PET-MAD relaxed them, and then, with every mass set to 25 u, melted the middle of the stack at 5000 K, held it at 3200 K for 4.5 ps, cooled it to 1400 K in 9 ps and then to 100 K, and relaxed it. r²SCAN at 500 eV (PAW, Γ point, dipole correction) then relaxed it for up to 12 steps, towards 0.12 eV/Å. Atoms tagged 0 stayed where the potentials put them, and those tagged 2 moved as one body. The undoped stacks' and crystalline oxides' values were calculated beforehand in the DFT code, with the same PAW files. A threshold shift is the vacuum step of a blank, which is the same stack with a layer of HfO₂, less this stack's.", "check_against_measurements": "This method missed its check: for six elements, differences between mean shifts were 0.32 V off, where 0.25 was allowed and predicting no change gives 0.44. That supports a large change's direction, and not its size. The other quantities are unchecked. No measured shift was compared for W. Measured with Y alone, in other stacks: −0.14 V for 0.1 nm of its oxide, and −0.22 V for 0.7 nm (Zheng et al., IEEE Transactions on Electron Devices, 2022).", "limits": "There is no silicon channel, gate metal or fixed charge, and the layer was put at the interface by hand. The potentials have no explicit long-range electrostatics. PET-MAD's energies favour large dipoles more than r²SCAN's do, so it probably exaggerates differences between layers. The slab's free faces can set its gap. The melt's height is fixed by an assumed volume for each oxide, which the added thickness mostly repeats.", "note": "This is one small glass. Its step scatters from glass to glass by 0.6 to 1.2 V, depending on the layer, so only the mean of many is a prediction. A state's shares are as the DFT code divides it among the atoms, and another division would give other shares.", "zero_of_the_shifts": "The blank only adds HfO₂ to HfO₂, which should shift nothing, yet its vacuum step lies 0.26 ± 0.05 V from that of the stack with no layer, for an unknown cause. So the zero of these shifts is unsure by about that much, and those from the blank were mostly more negative than the measured ones. This layer's mean shift is negative from the blank and positive from the stack with no layer, so the calculation doesn't show which way it moves a threshold.", "threshold_shift_of_all_cells_V": {"mean": -0.235, "standard_error": 0.076, "cells": 127, "mean_from_the_stack_with_no_layer": 0.027}, "r2SCAN": {"vacuum_step_hafnia_less_silica_eV": -1.446, "slab_gap_eV": 3.068, "highest_filled_state_shares": {"Si": 0.0, "O": 0.95, "Hf": 0.05, "W": 0.0, "Y": 0.0}, "lowest_empty_state_shares": {"Si": 0.0, "O": 0.37, "Hf": 0.09, "W": 0.54, "Y": 0.0}, "threshold_shift_V": -0.159, "largest_force_left_eV_per_angstrom": 0.087, "dopants": {"W": {"effective_coordination_number": 4.37, "oxygen_bond_angstrom": 1.822, "share_of_its_oxygens_on_Si": 0.07, "share_of_its_oxygens_on_Hf": 0.68}, "Y": {"effective_coordination_number": 5.12, "oxygen_bond_angstrom": 2.299, "share_of_its_oxygens_on_Si": 0.43, "share_of_its_oxygens_on_Hf": 0.21}}, "Si_O_Si_bridges": 46, "oxygens_on_one_Si": 5, "O_O_bonds": 0}, "structure_from_the_learned_potentials": {"cell_angstrom": [10.5, 10.5, 31.0], "elements": "Si Si O O Si O O Si O Si Si Si O O O O Si Si O O O O Si O O O O O Si O Si O O O O O Si O Si O Si O O O O O O O O O Si O Si Si Si Si O Si O O O O O Si Si O O O O O O Si O Hf O Hf O O O O O O O O O Hf O Hf Hf O O O O O O Hf Hf O Hf Hf O O O O O O Hf Hf O Hf Hf Hf O O Hf O Hf O O Hf O Hf O O Hf Hf O Hf O O O O O O Hf O O O O Hf O Hf O O O W O W O W O O O O O O O O O W O Y Y O O O W O O W O O O", "tags": "01100001000110100010110101011010010101101011100000010111000111101101010122212111112121121221121211112112222111212221222222221211222111221122111111111111111111111111111111111", "positions_angstrom": [[4.136, 7.156, 6.643], [7.568, 0.16, 11.909], [7.483, 1.577, 11.017], [8.192, 3.64, 8.962], [0.783, 10.255, 6.295], [3.46, 0.611, 9.328], [5.888, 6.121, 8.862], [4.122, 6.627, 11.992], [10.328, 5.417, 8.24], [1.398, 2.364, 6.789], [1.23, 7.497, 6.214], [5.88, 8.851, 13.347], [8.683, 9.576, 11.417], [1.045, 3.868, 6.365], [2.475, 2.923, 10.215], [9.166, 0.664, 9.16], [3.33, 0.616, 7.72], [4.938, 7.411, 9.259], [2.536, 6.874, 12.55], [4.761, 0.127, 7.181], [3.052, 2.547, 13.882], [7.813, 4.201, 11.52], [5.347, 4.935, 7.84], [3.261, 0.989, 11.909], [4.253, 4.158, 8.749], [5.541, 9.964, 14.562], [7.31, 9.97, 7.396], [1.273, 6.471, 10.205], [9.136, 8.009, 11.163], [4.71, 5.647, 6.524], [8.198, 2.992, 10.475], [0.608, 2.029, 8.17], [0.932, 1.259, 5.66], [1.059, 0.747, 10.418], [3.703, 7.352, 8.202], [4.502, 7.634, 10.776], [5.804, 9.42, 7.465], [4.648, 3.128, 11.441], [7.27, 5.694, 12.207], [8.168, 1.87, 7.015], [10.445, 1.561, 9.587], [9.794, 10.191, 6.892], [7.727, 0.635, 13.498], [5.458, 1.789, 13.399], [10.458, 7.711, 12.073], [0.265, 6.257, 5.771], [1.03, 7.616, 7.844], [5.348, 8.243, 6.397], [2.071, 10.156, 7.314], [5.714, 8.797, 8.968], [7.937, 3.423, 7.388], [9.81, 2.672, 10.644], [8.584, 0.428, 7.639], [2.576, 1.304, 10.475], [3.755, 3.95, 10.307], [1.101, 6.52, 11.835], [6.418, 3.913, 7.211], [10.377, 4.962, 6.678], [2.784, 7.264, 5.787], [5.657, 5.863, 12.361], [0.454, 5.151, 12.317], [7.905, 6.948, 11.392], [0.861, 4.24, 14.832], [0.256, 6.779, 9.009], [4.125, 2.17, 12.646], [8.355, 3.001, 17.728], [2.973, 2.084, 7.091], [9.553, 7.715, 9.601], [0.846, 8.879, 5.444], [3.576, 5.342, 11.022], [8.918, 4.305, 6.433], [6.356, 0.898, 14.39], [3.623, 0.283, 25.492], [10.243, 7.281, 24.028], [6.109, 2.032, 23.728], [5.779, 5.598, 21.459], [6.107, 5.531, 23.735], [4.937, 7.339, 21.934], [4.87, 0.347, 21.972], [4.84, 3.783, 21.845], [2.549, 0.175, 21.2], [5.912, 3.878, 17.576], [0.858, 9.029, 23.736], [5.789, 5.574, 19.465], [0.856, 5.532, 23.741], [7.218, 3.991, 19.159], [0.677, 5.747, 20.154], [2.33, 2.032, 25.12], [1.43, 7.486, 19.304], [8.872, 3.78, 25.497], [8.833, 2.037, 23.532], [9.951, 7.234, 21.823], [7.385, 10.363, 21.479], [3.586, 2.038, 23.536], [2.369, 7.888, 20.914], [10.243, 3.781, 24.025], [0.842, 0.67, 20.332], [1.957, 2.643, 20.984], [6.907, 6.463, 15.274], [8.266, 1.546, 21.355], [6.108, 9.03, 23.733], [9.987, 4.012, 21.783], [4.322, 1.394, 19.35], [3.584, 9.029, 23.539], [3.621, 3.781, 25.494], [8.83, 5.53, 23.54], [2.329, 5.53, 25.125], [8.413, 8.708, 21.497], [7.517, 4.493, 21.372], [3.807, 9.056, 21.466], [2.329, 9.03, 25.123], [4.421, 5.523, 17.876], [8.872, 0.284, 25.487], [8.87, 7.281, 25.498], [7.578, 9.03, 25.121], [10.411, 7.577, 17.649], [10.246, 0.282, 24.02], [6.431, 3.78, 25.546], [3.58, 5.53, 23.538], [7.58, 2.032, 25.117], [3.62, 7.28, 25.493], [4.996, 0.282, 24.022], [6.433, 0.283, 25.546], [1.18, 3.78, 25.552], [1.507, 3.987, 19.544], [7.578, 5.53, 25.123], [0.842, 4.786, 17.597], [3.842, 1.975, 21.342], [1.183, 0.282, 25.546], [1.18, 7.283, 25.556], [6.43, 7.282, 25.549], [4.802, 9.069, 19.646], [10.042, 0.252, 21.855], [2.948, 6.927, 18.12], [4.992, 3.781, 24.021], [8.832, 9.027, 23.538], [7.828, 7.921, 16.66], [5.125, 6.815, 16.242], [0.858, 2.033, 23.733], [4.993, 7.279, 24.022], [7.534, 6.915, 21.497], [9.833, 1.7, 17.663], [0.815, 1.751, 16.084], [9.35, 1.306, 19.645], [3.311, 4.382, 19.113], [1.666, 5.208, 16.063], [3.321, 4.603, 16.288], [9.174, 5.559, 21.243], [1.834, 6.919, 15.538], [7.193, 3.562, 16.032], [8.641, 3.063, 15.081], [8.79, 5.359, 19.488], [7.95, 5.254, 16.483], [7.076, 7.975, 13.941], [0.767, 9.482, 19.312], [4.527, 7.932, 13.339], [8.039, 5.522, 13.628], [6.918, 2.372, 20.178], [6.522, 1.722, 15.753], [1.626, 1.473, 14.511], [2.196, 10.31, 14.587], [9.699, 3.846, 13.263], [3.561, 8.373, 15.452], [6.597, 0.006, 18.044], [6.195, 9.748, 12.013], [9.403, 10.307, 17.089], [9.024, 8.652, 17.729], [0.958, 2.155, 18.704], [3.951, 9.898, 17.052], [4.934, 10.416, 18.472], [8.497, 8.617, 19.441], [6.099, 4.454, 14.954], [0.348, 1.71, 13.342]]}, "structure_after_r2SCAN": {"cell_angstrom": [10.5, 10.5, 31.0], "elements": "Si Si O O Si O O Si O Si Si Si O O O O Si Si O O O O Si O O O O O Si O Si O O O O O Si O Si O Si O O O O O O O O O Si O Si Si Si Si O Si O O O O O Si Si O O O O O O Si O Hf O Hf O O O O O O O O O Hf O Hf Hf O O O O O O Hf Hf O Hf Hf O O O O O O Hf Hf O Hf Hf Hf O O Hf O Hf O O Hf O Hf O O Hf Hf O Hf O O O O O O Hf O O O O Hf O Hf O O O W O W O W O O O O O O O O O W O Y Y O O O W O O W O O O", "tags": "01100001000110100010110101011010010101101011100000010111000111101101010122212111112121121221121211112112222111212221222222221211222111221122111111111111111111111111111111111", "positions_angstrom": [[4.136, 7.156, 6.643], [7.606, 0.112, 11.848], [7.496, 1.534, 10.967], [8.192, 3.64, 8.962], [0.783, 10.255, 6.295], [3.46, 0.611, 9.328], [5.888, 6.121, 8.862], [4.175, 6.601, 12.009], [10.328, 5.417, 8.24], [1.398, 2.364, 6.789], [1.23, 7.497, 6.214], [5.951, 8.804, 13.287], [8.721, 9.542, 11.358], [1.045, 3.868, 6.365], [2.493, 2.917, 10.257], [9.166, 0.664, 9.16], [3.33, 0.616, 7.72], [4.938, 7.411, 9.259], [2.581, 6.891, 12.526], [4.761, 0.127, 7.181], [3.253, 2.554, 13.825], [7.822, 4.154, 11.493], [5.347, 4.935, 7.84], [3.32, 0.968, 11.899], [4.253, 4.158, 8.749], [5.648, 9.914, 14.501], [7.31, 9.97, 7.396], [1.321, 6.506, 10.172], [9.162, 7.978, 11.14], [4.71, 5.647, 6.524], [8.196, 2.958, 10.454], [0.608, 2.029, 8.17], [0.932, 1.259, 5.66], [1.072, 0.739, 10.42], [3.703, 7.352, 8.202], [4.523, 7.596, 10.778], [5.804, 9.42, 7.465], [4.759, 3.058, 11.336], [7.335, 5.653, 12.162], [8.168, 1.87, 7.015], [10.458, 1.541, 9.583], [9.794, 10.191, 6.892], [7.835, 0.553, 13.428], [5.606, 1.715, 13.291], [10.481, 7.69, 12.053], [0.265, 6.257, 5.771], [1.03, 7.616, 7.844], [5.348, 8.243, 6.397], [2.071, 10.156, 7.314], [5.714, 8.797, 8.968], [7.937, 3.423, 7.388], [9.819, 2.654, 10.646], [8.584, 0.428, 7.639], [2.59, 1.294, 10.486], [3.792, 3.926, 10.309], [1.159, 6.542, 11.799], [6.418, 3.913, 7.211], [10.377, 4.962, 6.678], [2.784, 7.264, 5.787], [5.729, 5.828, 12.353], [0.548, 5.141, 12.23], [7.939, 6.909, 11.332], [1.072, 4.107, 14.68], [0.256, 6.779, 9.009], [4.269, 2.128, 12.572], [8.654, 2.865, 17.528], [2.973, 2.084, 7.091], [9.56, 7.711, 9.576], [0.846, 8.879, 5.444], [3.617, 5.279, 11.095], [8.918, 4.305, 6.433], [6.475, 0.832, 14.319], [4.085, 0.171, 25.296], [10.705, 7.168, 23.832], [6.572, 1.919, 23.532], [6.219, 5.489, 21.277], [6.569, 5.418, 23.54], [5.393, 7.24, 21.745], [5.311, 0.234, 21.78], [5.294, 3.665, 21.656], [3.002, 0.06, 20.985], [6.163, 3.739, 17.467], [1.32, 8.917, 23.54], [6.143, 5.479, 19.291], [1.318, 5.419, 23.546], [7.572, 3.878, 18.969], [1.012, 5.674, 19.991], [2.792, 1.919, 24.924], [1.807, 7.419, 19.134], [9.334, 3.667, 25.301], [9.295, 1.924, 23.337], [10.379, 7.155, 21.622], [7.828, 10.282, 21.369], [4.048, 1.926, 23.34], [2.819, 7.761, 20.71], [10.705, 3.669, 23.829], [1.28, 0.579, 20.163], [2.396, 2.522, 20.814], [7.165, 6.422, 15.162], [8.678, 1.474, 21.2], [6.57, 8.918, 23.537], [10.429, 3.898, 21.557], [4.8, 1.322, 19.159], [4.046, 8.917, 23.344], [4.083, 3.668, 25.299], [9.292, 5.418, 23.344], [2.791, 5.417, 24.929], [8.824, 8.614, 21.33], [7.954, 4.367, 21.177], [4.253, 8.937, 21.27], [2.791, 8.917, 24.928], [4.739, 5.413, 17.717], [9.334, 0.171, 25.291], [9.332, 7.168, 25.302], [8.04, 8.917, 24.925], [10.73, 7.495, 17.516], [10.708, 0.169, 23.824], [6.893, 3.667, 25.35], [4.043, 5.418, 23.342], [8.042, 1.919, 24.921], [4.082, 7.168, 25.297], [5.458, 0.169, 23.826], [6.895, 0.17, 25.35], [1.643, 3.667, 25.356], [1.825, 3.875, 19.428], [8.04, 5.417, 24.927], [1.128, 4.653, 17.481], [4.292, 1.861, 21.15], [1.645, 0.17, 25.35], [1.642, 7.17, 25.36], [6.892, 7.169, 25.353], [5.296, 8.993, 19.485], [10.481, 0.147, 21.673], [3.304, 6.93, 17.894], [5.454, 3.668, 23.825], [9.294, 8.915, 23.342], [8.159, 7.82, 16.47], [5.394, 6.73, 16.125], [1.32, 1.92, 23.537], [5.455, 7.166, 23.826], [7.98, 6.793, 21.309], [10.148, 1.589, 17.544], [1.072, 1.73, 15.977], [9.736, 1.201, 19.503], [3.597, 4.358, 18.967], [1.906, 5.056, 15.917], [3.582, 4.501, 16.146], [9.613, 5.461, 21.025], [2.024, 6.777, 15.435], [7.387, 3.482, 15.878], [8.775, 2.977, 14.857], [9.157, 5.275, 19.286], [8.14, 5.144, 16.407], [7.179, 7.948, 13.838], [1.198, 9.392, 19.142], [4.607, 7.869, 13.327], [8.194, 5.503, 13.538], [7.324, 2.26, 19.999], [6.645, 1.66, 15.677], [1.846, 1.428, 14.396], [2.408, 10.27, 14.517], [9.884, 3.73, 13.099], [3.746, 8.235, 15.507], [7.032, -0.149, 17.784], [6.231, 9.707, 11.948], [9.802, 10.196, 16.917], [9.34, 8.564, 17.554], [1.311, 2.06, 18.561], [4.276, 9.813, 16.977], [5.38, 10.329, 18.298], [8.841, 8.564, 19.272], [6.289, 4.396, 14.837], [0.554, 1.631, 13.23]]}, "run_times": ["melt and quench of 2 cells with the learned potential PET-MAD, 64 runs (173 atoms): 2,105 to 6,368 s each on 4 vCPUs (AMD EPYC, Intel Xeon).", "r²SCAN relaxation, 128 runs (173 atoms): 142 to 796 s each on 16 vCPUs (AMD EPYC, Intel Xeon).", "HSE06 single point, 4 runs (173 atoms): 520 to 941 s each on 16 vCPUs (AMD EPYC, Intel Xeon)."]}